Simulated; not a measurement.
{"conductor": "Pt2Si (space group I4/mmm)", "space_group": "I4/mmm (139)", "shape": "a free-standing (112) film", "atoms_in_the_bare_cut's_repeat": "Pt2Si", "nominal_thickness_nm_at_r²SCAN's_lattice": 0.2, "series": ["The (112) films of Pt2Si (space group I4/mmm)"], "about": "The ballistic conductance counts the channels that are open along the current, with the atoms at rest. It's the most that this perfect periodic structure could pass, with ideal contacts, and isn't a resistivity: a real line conducts far less once it's longer than a mean free path, and roughness can scatter its surface's states most.", "method": "Plane-wave PAW DFT in VASP, in r²SCAN, PBEsol, RPBE and PBEsol+SOC, at 450 eV, with the datasets Si and Pt, about 15 Å of vacuum and no dipole correction. The structure is r²SCAN's, and in PBEsol and RPBE it's scaled evenly to that method's own bulk volume, without being relaxed again. PBEsol+SOC adds spin–orbit coupling to PBEsol's converged potential, without further self-consistency. The self-consistent run, which gives the work function, has a Gaussian smearing of 0.06 eV, and k-points that span 60 Å or more. In its fixed potential we took the bands and their slopes at 240 k-points in r²SCAN, on a mesh that is 2 times as fine near the Fermi level. Our own script then continued each level linearly across its cell of that mesh, found the chemical potential at 300 K, and averaged the number of open channels over the electrons' energies. The bulk's values are calculated likewise, along the same direction. The nominal thickness is that of a layer that holds the conductor's atoms at the bulk's mean volume for an atom. The excess energy is at 0 K, over as much of the bulk crystal as its atoms make. 1 fΩ m² is 10⁻¹⁵ Ω m², and one quantum is 77.5 µS.", "structure_found_by": "It's a flat cut through the crystal. It keeps r²SCAN's bulk lattice along its plane, in the shortest repeat. PBEsol relaxed all its atoms, both as cut and from a shaken start with no symmetry. The shaken one ended no lower, to within 4 meV, so r²SCAN then relaxed the other. Longer repeats and other packings weren't searched, so it needn't be the lowest form, and a real film might reconstruct or break up. r²SCAN's relaxation has 0.1 eV of smearing, and k-points that span 40 Å or more. With those it also tried a start with parallel moments and one with mixed signs. No moment of 0.1 μB stayed that lowers the cell by 3 meV, so the final runs start with no spin.", "tests": "Our sums gave free electrons' exact conductance within 1% in one, two and three dimensions, but they can miscount at a node or a small gap, usually upwards, unless the mesh there is very fine. Several metals' bulk conductances are within about 1% of those that a second code, our DFT code, gave by another method, and CoSi's and CuAl2's within 3%. A finer mesh moved most tested bulks' by at most about 1%. In seven films, of Cu, Ru, Mo, NiAl, MoP, CoSi and NbAs, a cutoff of 600 eV, 5 Å more vacuum, denser k-points or a finer mesh for the bands moved r²SCAN's conductance by at most 1.1%, its excess energy by 0.4% and its work function by 0.03 eV (0.7%). ", "lab_check": "The conductance hasn't been checked against measurements. The work functions missed our check, on 24 clean faces of ten elements, in films of 1.5 nm or more, against Derry, Kern and Worth's recommended values (as arXiv:1902.07811 quotes them). On average r²SCAN's were 0.28 eV (5.9%) off, PBEsol's 0.20 eV (4.2%) and RPBE's 0.41 eV (8.7%), mostly too low, where our mark was 5%. Their changes between faces were 38 to 43% off, against a mark of 35%, though about 89% had the right sign.", "results": {"r²SCAN": {"ballistic_conductance_along": {"[11-1]": {"in_quanta_of_2e2_over_h_per_nm_of_width": 2.7, "per_area_of_the_cross_section_per_fOhm_m2": 1.03, "the_bulk's_per_fOhm_m2": 0.804, "over_the_bulk's": 1.28, "quanta_with_the_chemical_potential_shifted_by_eV": {"-0.2": 2.38, "-0.1": 2.52, "+0.1": 2.86, "+0.2": 3.09}, "conductivity_over_the_bulk's_if_all_states_had_one_lifetime": 1.25}, "[1-10]": {"in_quanta_of_2e2_over_h_per_nm_of_width": 2.95, "per_area_of_the_cross_section_per_fOhm_m2": 1.12, "the_bulk's_per_fOhm_m2": 0.539, "over_the_bulk's": 2.08, "quanta_with_the_chemical_potential_shifted_by_eV": {"-0.2": 3.15, "-0.1": 2.85, "+0.1": 3.06, "+0.2": 3.3}, "conductivity_over_the_bulk's_if_all_states_had_one_lifetime": 2.24}}, "density_of_states_at_the_chemical_potential_per_eV_and_atom_of_the_conductor": 0.376, "the_bulk's_density_of_states": 0.236, "work_function_eV": 5.68, "excess_energy_eV_per_atom": 1.62, "excess_energy_per_nominal_surface_J_m2": 1.71}, "PBEsol": {"lengths_scaled_by": 0.9962, "ballistic_conductance_along": {"[11-1]": {"in_quanta_of_2e2_over_h_per_nm_of_width": 2.74, "per_area_of_the_cross_section_per_fOhm_m2": 1.05, "the_bulk's_per_fOhm_m2": 0.813, "over_the_bulk's": 1.29, "quanta_with_the_chemical_potential_shifted_by_eV": {"-0.2": 2.55, "-0.1": 2.64, "+0.1": 2.96, "+0.2": 3.22}, "conductivity_over_the_bulk's_if_all_states_had_one_lifetime": 1.23}, "[1-10]": {"in_quanta_of_2e2_over_h_per_nm_of_width": 3.03, "per_area_of_the_cross_section_per_fOhm_m2": 1.16, "the_bulk's_per_fOhm_m2": 0.541, "over_the_bulk's": 2.13, "quanta_with_the_chemical_potential_shifted_by_eV": {"-0.2": 5.11, "-0.1": 3.85, "+0.1": 3.11, "+0.2": 3.32}, "conductivity_over_the_bulk's_if_all_states_had_one_lifetime": 2.15}}, "density_of_states_at_the_chemical_potential_per_eV_and_atom_of_the_conductor": 0.434, "the_bulk's_density_of_states": 0.248, "work_function_eV": 5.75, "excess_energy_eV_per_atom": 1.716, "excess_energy_per_nominal_surface_J_m2": 1.82}, "RPBE": {"lengths_scaled_by": 1.0118, "ballistic_conductance_along": {"[11-1]": {"in_quanta_of_2e2_over_h_per_nm_of_width": 2.74, "per_area_of_the_cross_section_per_fOhm_m2": 1.03, "the_bulk's_per_fOhm_m2": 0.784, "over_the_bulk's": 1.31, "quanta_with_the_chemical_potential_shifted_by_eV": {"-0.2": 2.57, "-0.1": 2.55, "+0.1": 2.94, "+0.2": 3.12}, "conductivity_over_the_bulk's_if_all_states_had_one_lifetime": 1.24}, "[1-10]": {"in_quanta_of_2e2_over_h_per_nm_of_width": 3.0, "per_area_of_the_cross_section_per_fOhm_m2": 1.13, "the_bulk's_per_fOhm_m2": 0.533, "over_the_bulk's": 2.12, "quanta_with_the_chemical_potential_shifted_by_eV": {"-0.2": 4.75, "-0.1": 3.04, "+0.1": 3.1, "+0.2": 3.22}, "conductivity_over_the_bulk's_if_all_states_had_one_lifetime": 2.24}}, "density_of_states_at_the_chemical_potential_per_eV_and_atom_of_the_conductor": 0.428, "the_bulk's_density_of_states": 0.258, "work_function_eV": 5.48, "excess_energy_eV_per_atom": 1.285, "excess_energy_per_nominal_surface_J_m2": 1.32}, "PBEsol+SOC": {"lengths_scaled_by": 0.9962, "ballistic_conductance_along": {"[11-1]": {"in_quanta_of_2e2_over_h_per_nm_of_width": 2.66, "per_area_of_the_cross_section_per_fOhm_m2": 1.02, "the_bulk's_per_fOhm_m2": 0.757, "over_the_bulk's": 1.34, "quanta_with_the_chemical_potential_shifted_by_eV": {"-0.2": 2.28, "-0.1": 2.5, "+0.1": 2.86, "+0.2": 3.16}, "conductivity_over_the_bulk's_if_all_states_had_one_lifetime": 1.03}, "[1-10]": {"in_quanta_of_2e2_over_h_per_nm_of_width": 3.73, "per_area_of_the_cross_section_per_fOhm_m2": 1.42, "the_bulk's_per_fOhm_m2": 0.515, "over_the_bulk's": 2.76, "quanta_with_the_chemical_potential_shifted_by_eV": {"-0.2": 4.74, "-0.1": 4.8, "+0.1": 2.98, "+0.2": 3.03}, "conductivity_over_the_bulk's_if_all_states_had_one_lifetime": 2.13}}, "density_of_states_at_the_chemical_potential_per_eV_and_atom_of_the_conductor": 1.03, "the_bulk's_density_of_states": 0.263}}, "agreement_on_the_conductance_per_area": {"[11-1]": {"range_across_methods_as_percent_of_their_mean": 3, "it_is": "above the bulk's in every method"}, "[1-10]": {"range_across_methods_as_percent_of_their_mean": 25, "it_is": "above the bulk's in every method"}}, "inside_the_film": {"about": "In r²SCAN. The shares of the conductance along [11-1] weigh each state by its projections on the atoms' spheres, which favour d orbitals.", "layers": 1, "percent_of_the_conductance_by_layer_from_the_top": [["Pt2Si", 100.0]]}, "structure_in_r²SCAN": {"repeat_A": [[4.0832, 0.0, 0.0], [0.0, 5.5815, 0.0]], "currents'_directions": {"[11-1]": [1.0, 0.0, 0.0], "[1-10]": [0.0, 1.0, 0.0]}, "atoms_A": [["Pt", 2.042, 1.395, 7.5], ["Pt", 2.042, 4.186, 7.5], ["Si", 0.0, 0.0, 7.5]]}, "run_times": ["r²SCAN relaxation of a bulk crystal, in VASP, 2 runs (3 atoms): 96 to 104 s each on 16 vCPUs (AMD EPYC, Intel Xeon).", "r²SCAN bands of a bulk crystal, in VASP (3 atoms): 668 s on 32 vCPUs (AMD EPYC).", "PBEsol relaxation of a bulk crystal, in VASP, 2 runs (3 atoms): 15 to 35 s each on 16 vCPUs (AMD EPYC).", "PBEsol bands of a bulk crystal, in VASP (3 atoms): 210 s on 32 vCPUs (AMD EPYC).", "RPBE relaxation of a bulk crystal, in VASP, 2 runs (3 atoms): 19 to 112 s each on 16 vCPUs (AMD EPYC, Intel Xeon).", "RPBE bands of a bulk crystal, in VASP (3 atoms): 232 s on 32 vCPUs (Intel Xeon).", "PBEsol bands with spin–orbit coupling of a bulk crystal, in VASP (3 atoms): 2,504 s on 32 vCPUs (AMD EPYC).", "PBEsol relaxation of a film, in VASP, 2 runs (3 atoms): 13 to 79 s each on 16 vCPUs (AMD EPYC).", "r²SCAN relaxation of a film, in VASP (3 atoms): 75 s on 16 vCPUs (Intel Xeon).", "r²SCAN single point of a film, in VASP, 2 runs (3 atoms): 161 to 185 s each on 16 vCPUs (AMD EPYC).", "r²SCAN bands of a film, in VASP (3 atoms): 449 s on 16 vCPUs (Intel Xeon).", "r²SCAN single point of a bulk crystal, in VASP (3 atoms): 472 s on 16 vCPUs (AMD EPYC).", "PBEsol bands of a film, in VASP (3 atoms): 291 s on 16 vCPUs (Intel Xeon).", "PBEsol single point of a bulk crystal, in VASP (3 atoms): 155 s on 16 vCPUs (AMD EPYC).", "RPBE bands of a film, in VASP (3 atoms): 222 s on 16 vCPUs (AMD EPYC).", "RPBE single point of a bulk crystal, in VASP (3 atoms): 181 s on 16 vCPUs (AMD EPYC).", "PBEsol bands with spin–orbit coupling of a film, in VASP (3 atoms): 666 s on 16 vCPUs (AMD EPYC)."]}